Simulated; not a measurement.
{"material": "Ru₂B₃ on diamond(001)", "family": "contacts to diamond", "design": {"semiconductor": "diamond", "face": "(001)", "contact": "Ru2B3", "termination": null}, "name": "Ru₂B₃ on diamond(001)", "semiconductor": "diamond", "semiconductor_face": "(001)", "contact": "Ru2B3", "contact_structure": "relaxed from COD 1510952", "contact_space_group": "P6_3/mmc", "spin": "none, so any magnetic order is left out", "terminating_element": null, "segregated_element": null, "method": "Periodic cells of alternating semiconductor and contact, each with two interfaces and its own orientation of the contact, which takes the strain. The learned potential PET-MAD chose each cell's endings and arrangement. Our DFT code then relaxed all but the semiconductor's middle in r²SCAN (PAW, 480 eV). A barrier joins r²SCAN's Fermi level to the bulk's HSE06 band edges through the electrostatic potential in that middle, with spin–orbit coupling in the valence edge. It and the interface energy are means of the cell's two interfaces. The interface energy is against the bulk semiconductor and the strained contact, whose strain energy is the learned potential's, at the chemical potentials given, which are in the middle of any range that is left free, and against the pure element for any added atoms. That with no reservoir has each cell at the potentials that favour it least, of those that the two crystals allow. A relaxation has settled once its forces are under 0.12 eV/Å and the next step promises under 0.03 eV, or once they are under 0.35 eV/Å and two steps have gained under 0.03 eV.", "check_against_measurements": {"summary": "This method failed its comparison with measurements on such contacts. Against published hole barriers of 38 contacts on bare or terminated diamond, it was 0.62 eV off (root mean square), and 0.31 eV too high on average. The difference between two contacts or terminations was 0.66 eV off, which ties with the 0.67 eV of predicting none. Compounds and interface energies are unchecked. That comparison came before terminated faces were made to keep their order, and a rerun of most of those cases was no better. The calculated gap is 5.30 eV, against a measured 5.47 (as quoted by Baumann and Nemanich, Journal of Applied Physics 83, 2072, 1998). So these values are this method's, and aren't known to be a real contact's.", "properties": {}}, "notes": ["with one cell, the barrier is that of the arrangement found, and another search could give a different one", "every interface is clean and at 0 K; the search lets the outer 3 to 4 Å of each crystal mix, which for a reactive metal can take up most or all of the contact, as that may be only 11 Å thick", "the search is short and can miss the lowest arrangement, and the barriers have no image lowering or band bending", "the k-mesh is shifted to leave out the zone's centre, so states at a band's very edge aren't sampled; a negative barrier means that the Fermi level lies in the band, and its size is rough", "VASP supplied the band edges' small steps from the k-mesh to the true extrema, and the spin–orbit shift"], "caution": "Some of these results are doubtful; see the notes after them.", "electron_barrier_eV": 4.91, "hole_barrier_eV": 0.38, "hse06_band_gap_eV": 5.3, "interface_energy_J_per_m2": 3.77, "interface_energy_with_no_reservoir_J_per_m2": 3.87, "values_are": "means over the cells", "cells_without_a_result": 0, "barrier_standard_error_eV": 0.14, "barrier_standard_error_is": "from the 0.14 eV by which such a contact's cells usually scatter", "chemical_potentials_against_the_elements_eV": {"C": 0.0, "Ru": -0.45, "B": -0.3}, "cells": [{"contact_face": "(0001)", "contact_strains_percent": [-0.1, -1.1], "area_angstrom2": 50.7, "formula": "C152B44Ru28", "electron_barrier_eV": 4.91, "hole_barrier_eV": 0.38, "interface_energy_J_per_m2": 3.77, "rough_electron_barriers_at_the_semiconductors_upper_and_lower_faces_from_the_field_in_its_middle_eV": [4.81, 5.02], "k_mesh": [6, 4, 1], "largest_force_eV_per_angstrom": 0.176, "relaxation_settled": true, "thickest_mixed_layer_angstrom": 0.0, "contact_atoms": 72, "contact_atoms_over_3.6_angstrom_from_the_semiconductors": 43, "structure_from_the_learned_potential": {"lattice_angstrom": [[-5.035, 0.0, 0.0], [-2.518, -10.071, 0.0], [2.04, -1.805, 31.162]], "species": ["B", "B", "B", "B", "B", "B", "B", "Ru", "Ru", "Ru", "Ru", "Ru", "Ru", "Ru", "B", "B", "B", "B", "B", "B", "B", "B", "C", "C", "C", "C", "C", "C", "C", "C", "C", "C", "C", "C", "C", "C", "C", "C", "C", "C", "C", "C", "C", "C", "C", "C", "C", "C", "C", "C", "C", "C", "C", "C", "C", "C", "C", "C", "C", "C", "C", "C", "C", "C", "C", "C", "C", "C", "C", "C", "C", "C", "C", "C", "C", "C", "C", "C", "C", "C", "C", "C", "C", "C", "C", "C", "C", "C", "C", "C", "C", "C", "C", "C", "C", "C", "C", "C", "C", "C", "C", "C", "C", "C", "C", "C", "C", "C", "C", "C", "C", "C", "C", "C", "C", "C", "C", "C", "C", "C", "C", "C", "C", "C", "C", "C", "C", "C", "C", "C", "C", "C", "C", "C", "C", "C", "C", "C", "C", "C", "C", "C", "C", "C", "C", "C", "C", "C", "C", "C", "C", "C", "C", "C", "C", "C", "C", "C", "C", "C", "C", "C", "C", "C", "C", "C", "C", "C", "C", "C", "C", "C", "C", "C", "B", "B", "B", "B", "B", "B", "B", "B", "Ru", "Ru", "Ru", "Ru", "Ru", "Ru", "Ru", "B", "B", "B", "B", "B", "B", "B", "Ru", "Ru", "Ru", "Ru", "Ru", "Ru", "Ru", "B", "B", "B", "B", "B", "B", "B", "B", "B", "B", "B", "B", "B", "B", "Ru", "Ru", "Ru", "Ru", "Ru", "Ru", "Ru"], "cartesian_positions_angstrom": [[-5.87, -4.884, -12.389], [-5.869, -7.712, -12.389], [-0.826, -2.007, -12.346], [-3.343, -0.515, -12.346], [-3.315, -9.202, -12.307], [-3.304, -6.298, -12.318], [-3.316, -3.393, -12.306], [-2.558, -4.839, -11.019], [-2.557, -7.759, -11.019], [-5.071, -3.445, -10.947], [-5.069, -9.149, -10.951], [-2.56, -1.887, -10.876], [-5.077, -0.638, -10.877], [-5.059, -6.296, -10.878], [-6.1, -4.91, -9.515], [-6.099, -7.681, -9.518], [-3.964, -4.941, -9.488], [-3.963, -7.65, -9.495], [-1.039, -2.301, -9.422], [-3.975, -10.247, -9.417], [-3.976, -2.352, -9.416], [-3.555, -0.214, -9.427], [-3.799, -4.578, -7.971], [-1.233, -4.571, -7.989], [-6.28, -8.019, -7.994], [-1.237, -2.859, -7.931], [-3.803, -8.004, -7.978], [-3.801, -2.869, -7.931], [-6.268, -9.73, -7.94], [-3.796, -9.718, -7.936], [-2.512, -4.925, -7.182], [-2.518, -7.666, -7.18], [-2.522, -2.576, -7.125], [-5.038, -4.919, -7.125], [-5.047, -7.667, -7.13], [-2.514, -10.01, -7.124], [-5.033, -9.989, -7.073], [-5.035, -2.599, -7.071], [-2.515, -6.299, -6.356], [-5.039, -6.296, -6.325], [-2.519, -1.252, -6.278], [-5.032, -1.266, -6.28], [-2.512, -3.77, -6.165], [-2.519, -8.815, -6.162], [-5.042, -8.81, -6.133], [-5.032, -3.773, -6.129], [-3.771, -6.292, -5.406], [-6.302, -6.299, -5.402], [-3.775, -1.255, -5.366], [-1.257, -1.265, -5.371], [-6.302, -8.814, -5.294], [-3.778, -8.808, -5.299], [-3.768, -3.777, -5.293], [-1.26, -3.776, -5.29], [-3.769, -5.046, -4.451], [-3.77, -7.541, -4.453], [-6.3, -7.547, -4.451], [-1.265, -5.048, -4.452], [-3.779, -0.008, -4.436], [-1.261, -2.509, -4.442], [-3.774, -2.51, -4.447], [-1.257, -0.008, -4.447], [-5.036, -10.071, -3.561], [-5.036, -7.553, -3.561], [-5.036, -5.036, -3.561], [-2.518, -10.071, -3.561], [-2.518, -7.553, -3.561], [-2.518, -5.036, -3.561], [-2.518, -2.518, -3.561], [-5.036, -2.518, -3.561], [-5.036, -8.812, -2.67], [-5.036, -6.294, -2.67], [-5.036, -3.777, -2.67], [-2.518, -8.812, -2.67], [-2.518, -6.294, -2.67], [-2.518, -3.777, -2.67], [-2.518, -1.259, -2.67], [-5.036, -1.259, -2.67], [-1.259, -1.259, -1.78], [-3.777, -8.812, -1.78], [-3.777, -6.294, -1.78], [-3.777, -1.259, -1.78], [-6.294, -8.812, -1.78], [-6.294, -6.294, -1.78], [-1.259, -3.777, -1.78], [-3.777, -3.777, -1.78], [-3.777, -10.071, -0.89], [-3.777, -7.553, -0.89], [-3.777, -5.036, -0.89], [-3.777, 0.0, -0.89], [-6.294, -7.553, -0.89], [-6.294, -5.036, -0.89], [-1.259, -2.518, -0.89], [-3.777, -2.518, -0.89], [-5.036, -2.518, 0.0], [-2.518, -10.071, 0.0], [-2.518, -7.553, 0.0], [-2.518, -2.518, 0.0], [-5.036, -10.071, 0.0], [-5.036, -7.553, 0.0], [-5.036, -5.036, 0.0], [-2.518, -5.036, 0.0], [-5.036, -1.259, 0.89], [-2.518, -8.812, 0.89], [-2.518, -6.294, 0.89], [-2.518, -1.259, 0.89], [-5.036, -8.812, 0.89], [-5.036, -6.294, 0.89], [-5.036, -3.777, 0.89], [-2.518, -3.777, 0.89], [-3.777, -3.777, 1.78], [-3.777, -1.259, 1.78], [-6.294, -8.812, 1.78], [-1.259, -3.777, 1.78], [-1.259, -1.259, 1.78], [-3.777, -8.812, 1.78], [-3.777, -6.294, 1.78], [-6.294, -6.294, 1.78], [-3.777, -2.518, 2.67], [-6.294, -10.071, 2.67], [-6.294, -7.553, 2.67], [-1.259, -2.518, 2.67], [-3.777, -10.071, 2.67], [-3.777, -7.553, 2.67], [-3.777, -5.036, 2.67], [-1.259, -5.036, 2.67], [-2.518, -5.036, 3.561], [-2.518, -2.518, 3.561], [-5.036, -10.071, 3.561], [-5.036, -5.036, 3.561], [-5.036, -2.518, 3.561], [-2.518, -10.071, 3.561], [-2.518, -7.553, 3.561], [-5.036, -7.553, 3.561], [-2.52, -6.292, 4.448], [-5.036, -8.811, 4.437], [-5.026, -1.263, 4.457], [-5.031, -3.777, 4.453], [-2.521, -3.776, 4.453], [-2.516, -1.264, 4.453], [-5.023, -6.288, 4.452], [-2.512, -8.812, 4.44], [-1.257, -3.785, 5.31], [-1.254, -1.244, 5.313], [-6.291, -6.307, 5.318], [-6.291, -8.836, 5.334], [-3.77, -6.276, 5.376], [-3.776, -8.786, 5.334], [-3.77, -1.27, 5.376], [-3.78, -3.771, 5.394], [-6.284, -5.044, 6.171], [-1.247, -2.512, 6.164], [-6.298, -7.604, 6.183], [-3.772, -10.022, 6.184], [-3.777, -0.03, 6.262], [-3.778, -7.509, 6.256], [-3.772, -2.521, 6.325], [-3.772, -5.028, 6.315], [-5.083, -7.555, 7.121], [-2.476, -7.558, 7.124], [-4.988, -10.059, 7.124], [-2.429, -5.036, 7.139], [-2.426, -2.513, 7.139], [-2.56, -10.062, 7.129], [-5.111, -5.035, 7.155], [-5.113, -2.517, 7.154], [-2.105, -1.241, 7.949], [-2.101, -3.774, 7.966], [-2.11, -6.307, 7.947], [-5.444, -6.313, 7.962], [-0.408, -1.239, 7.955], [-5.455, -3.775, 7.981], [-5.036, -8.805, 8.036], [-2.519, -8.809, 8.032], [-6.294, -8.769, 8.956], [-3.769, -8.834, 8.963], [-2.374, -6.376, 9.483], [-2.364, -1.168, 9.486], [-5.235, -6.409, 9.507], [-2.333, -3.776, 9.517], [-5.238, -1.145, 9.506], [-5.244, -3.779, 9.54], [-3.792, -9.62, 10.913], [-3.762, -6.705, 10.945], [-6.308, -8.029, 10.914], [-3.762, -0.878, 10.951], [-1.257, -2.374, 10.966], [-6.293, -5.2, 10.963], [-3.76, -3.79, 11.016], [-5.467, -9.498, 12.241], [-2.946, -8.151, 12.242], [-3.016, -2.326, 12.32], [-3.014, -5.253, 12.319], [-5.47, -6.68, 12.356], [-0.436, -0.892, 12.361], [-5.472, -3.784, 12.416], [-3.807, -6.682, 13.793], [-6.337, -5.229, 13.79], [-3.819, -3.788, 13.827], [-3.805, -9.542, 13.784], [-6.324, -8.106, 13.779], [-1.303, -2.343, 13.797], [-3.811, -0.9, 13.797], [-5.484, -6.665, 15.17], [-2.977, -5.233, 15.194], [-5.494, -3.784, 15.203], [-5.481, -9.539, 15.168], [-2.96, -8.11, 15.179], [-2.98, -2.348, 15.202], [-0.448, -0.907, 15.186], [-3.816, -6.674, 15.973], [-6.334, -5.225, 15.977], [-3.821, -3.793, 16.0], [-3.815, -9.541, 15.972], [-6.324, -8.105, 15.965], [-1.305, -2.342, 15.988], [-3.813, -0.909, 15.978], [-5.489, -6.666, 17.341], [-2.973, -5.237, 17.382], [-5.498, -3.782, 17.402], [-5.488, -9.545, 17.342], [-2.967, -8.106, 17.388], [-2.978, -2.356, 17.402], [-0.454, -0.904, 17.378]]}, "structure_relaxed_in_r2scan": {"lattice_angstrom": [[-5.035, 0.0, 0.0], [-2.518, -10.071, 0.0], [2.049, -1.798, 31.328]], "species": ["B", "B", "B", "B", "B", "B", "B", "Ru", "Ru", "Ru", "Ru", "Ru", "Ru", "Ru", "B", "B", "B", "B", "B", "B", "B", "B", "C", "C", "C", "C", "C", "C", "C", "C", "C", "C", "C", "C", "C", "C", "C", "C", "C", "C", "C", "C", "C", "C", "C", "C", "C", "C", "C", "C", "C", "C", "C", "C", "C", "C", "C", "C", "C", "C", "C", "C", "C", "C", "C", "C", "C", "C", "C", "C", "C", "C", "C", "C", "C", "C", "C", "C", "C", "C", "C", "C", "C", "C", "C", "C", "C", "C", "C", "C", "C", "C", "C", "C", "C", "C", "C", "C", "C", "C", "C", "C", "C", "C", "C", "C", "C", "C", "C", "C", "C", "C", "C", "C", "C", "C", "C", "C", "C", "C", "C", "C", "C", "C", "C", "C", "C", "C", "C", "C", "C", "C", "C", "C", "C", "C", "C", "C", "C", "C", "C", "C", "C", "C", "C", "C", "C", "C", "C", "C", "C", "C", "C", "C", "C", "C", "C", "C", "C", "C", "C", "C", "C", "C", "C", "C", "C", "C", "C", "C", "C", "C", "C", "C", "B", "B", "B", "B", "B", "B", "B", "B", "Ru", "Ru", "Ru", "Ru", "Ru", "Ru", "Ru", "B", "B", "B", "B", "B", "B", "B", "Ru", "Ru", "Ru", "Ru", "Ru", "Ru", "Ru", "B", "B", "B", "B", "B", "B", "B", "B", "B", "B", "B", "B", "B", "B", "Ru", "Ru", "Ru", "Ru", "Ru", "Ru", "Ru"], "cartesian_positions_angstrom": [[-5.877, -4.885, -12.45], [-5.875, -7.701, -12.449], [-0.826, -2.025, -12.424], [-3.348, -0.487, -12.424], [-3.305, -9.201, -12.38], [-3.296, -6.295, -12.402], [-3.308, -3.385, -12.379], [-2.583, -4.849, -11.056], [-2.584, -7.742, -11.056], [-5.068, -3.451, -10.986], [-5.059, -9.137, -10.991], [-2.564, -1.881, -10.935], [-5.087, -0.638, -10.933], [-5.048, -6.292, -10.92], [-6.116, -4.929, -9.522], [-6.116, -7.653, -9.523], [-3.929, -4.945, -9.487], [-3.93, -7.649, -9.488], [-1.059, -2.325, -9.439], [-3.948, -10.223, -9.42], [-3.945, -2.379, -9.424], [-3.574, -0.185, -9.443], [-3.798, -4.585, -7.97], [-1.24, -4.575, -7.99], [-6.278, -8.013, -7.992], [-1.242, -2.876, -7.949], [-3.797, -8.004, -7.972], [-3.79, -2.89, -7.941], [-6.278, -9.712, -7.952], [-3.793, -9.699, -7.94], [-2.515, -4.929, -7.178], [-2.516, -7.661, -7.178], [-2.516, -2.578, -7.132], [-5.04, -4.928, -7.132], [-5.041, -7.67, -7.132], [-2.516, -10.002, -7.132], [-5.038, -9.991, -7.09], [-5.035, -2.595, -7.091], [-2.518, -6.295, -6.353], [-5.038, -6.299, -6.333], [-2.518, -1.255, -6.289], [-5.034, -1.258, -6.294], [-2.516, -3.768, -6.164], [-2.515, -8.816, -6.158], [-5.038, -8.816, -6.128], [-5.04, -3.774, -6.136], [-3.776, -6.293, -5.409], [-6.298, -6.292, -5.41], [-3.777, -1.26, -5.372], [-1.256, -1.262, -5.374], [-6.298, -8.81, -5.291], [-3.773, -8.812, -5.292], [-3.775, -3.778, -5.3], [-1.264, -3.779, -5.296], [-3.774, -5.044, -4.457], [-3.774, -7.542, -4.456], [-6.297, -7.54, -4.456], [-1.262, -5.045, -4.455], [-3.779, -0.007, -4.446], [-1.261, -2.514, -4.447], [-3.774, -2.514, -4.448], [-1.256, -0.01, -4.447], [-5.036, -10.071, -3.561], [-5.036, -7.553, -3.561], [-5.036, -5.036, -3.561], [-2.518, -10.071, -3.561], [-2.518, -7.553, -3.561], [-2.518, -5.036, -3.561], [-2.518, -2.518, -3.561], [-5.036, -2.518, -3.561], [-5.036, -8.812, -2.67], [-5.036, -6.294, -2.67], [-5.036, -3.777, -2.67], [-2.518, -8.812, -2.67], [-2.518, -6.294, -2.67], [-2.518, -3.777, -2.67], [-2.518, -1.259, -2.67], [-5.036, -1.259, -2.67], [-1.259, -1.259, -1.78], [-3.777, -8.812, -1.78], [-3.777, -6.294, -1.78], [-3.777, -1.259, -1.78], [-6.294, -8.812, -1.78], [-6.294, -6.294, -1.78], [-1.259, -3.777, -1.78], [-3.777, -3.777, -1.78], [-3.777, -10.071, -0.89], [-3.777, -7.553, -0.89], [-3.777, -5.036, -0.89], [-3.777, 0.0, -0.89], [-6.294, -7.553, -0.89], [-6.294, -5.036, -0.89], [-1.259, -2.518, -0.89], [-3.777, -2.518, -0.89], [-5.036, -2.518, 0.0], [-2.518, -10.071, 0.0], [-2.518, -7.553, 0.0], [-2.518, -2.518, 0.0], [-5.036, -10.071, 0.0], [-5.036, -7.553, 0.0], [-5.036, -5.036, 0.0], [-2.518, -5.036, 0.0], [-5.036, -1.259, 0.89], [-2.518, -8.812, 0.89], [-2.518, -6.294, 0.89], [-2.518, -1.259, 0.89], [-5.036, -8.812, 0.89], [-5.036, -6.294, 0.89], [-5.036, -3.777, 0.89], [-2.518, -3.777, 0.89], [-3.777, -3.777, 1.78], [-3.777, -1.259, 1.78], [-6.294, -8.812, 1.78], [-1.259, -3.777, 1.78], [-1.259, -1.259, 1.78], [-3.777, -8.812, 1.78], [-3.777, -6.294, 1.78], [-6.294, -6.294, 1.78], [-3.777, -2.518, 2.67], [-6.294, -10.071, 2.67], [-6.294, -7.553, 2.67], [-1.259, -2.518, 2.67], [-3.777, -10.071, 2.67], [-3.777, -7.553, 2.67], [-3.777, -5.036, 2.67], [-1.259, -5.036, 2.67], [-2.518, -5.036, 3.561], [-2.518, -2.518, 3.561], [-5.036, -10.071, 3.561], [-5.036, -5.036, 3.561], [-5.036, -2.518, 3.561], [-2.518, -10.071, 3.561], [-2.518, -7.553, 3.561], [-5.036, -7.553, 3.561], [-2.522, -6.294, 4.452], [-5.037, -8.813, 4.442], [-5.03, -1.26, 4.453], [-5.027, -3.777, 4.456], [-2.527, -3.777, 4.457], [-2.524, -1.259, 4.452], [-5.029, -6.293, 4.452], [-2.519, -8.811, 4.444], [-1.258, -3.778, 5.299], [-1.259, -1.243, 5.313], [-6.293, -6.308, 5.312], [-6.295, -8.839, 5.336], [-3.776, -6.278, 5.378], [-3.779, -8.785, 5.335], [-3.778, -1.277, 5.38], [-3.779, -3.779, 5.4], [-6.292, -5.04, 6.16], [-1.257, -2.514, 6.157], [-6.296, -7.6, 6.178], [-3.775, -10.023, 6.18], [-3.778, -0.033, 6.261], [-3.774, -7.52, 6.262], [-3.78, -2.524, 6.33], [-3.78, -5.033, 6.331], [-5.082, -7.566, 7.131], [-2.468, -7.562, 7.133], [-4.988, -10.06, 7.127], [-2.432, -5.035, 7.141], [-2.431, -2.511, 7.139], [-2.564, -10.063, 7.137], [-5.125, -5.041, 7.158], [-5.127, -2.516, 7.155], [-2.098, -1.24, 7.948], [-2.094, -3.772, 7.963], [-2.098, -6.307, 7.949], [-5.468, -6.32, 7.961], [-0.433, -1.241, 7.964], [-5.472, -3.778, 7.982], [-5.038, -8.815, 8.001], [-2.517, -8.811, 8.005], [-6.281, -8.758, 9.046], [-3.768, -8.866, 9.043], [-2.391, -6.375, 9.483], [-2.395, -1.171, 9.482], [-5.227, -6.398, 9.517], [-2.383, -3.774, 9.503], [-5.228, -1.155, 9.519], [-5.248, -3.774, 9.546], [-3.798, -9.634, 10.962], [-3.746, -6.696, 10.99], [-6.308, -7.986, 10.961], [-3.745, -0.858, 10.99], [-1.27, -2.364, 11.002], [-6.307, -5.188, 11.0], [-3.74, -3.776, 11.048], [-5.474, -9.473, 12.338], [-2.954, -8.153, 12.336], [-3.021, -2.32, 12.401], [-3.022, -5.23, 12.397], [-5.459, -6.634, 12.448], [-0.426, -0.914, 12.447], [-5.47, -3.771, 12.489], [-3.797, -6.671, 13.864], [-6.339, -5.21, 13.875], [-3.811, -3.775, 13.896], [-3.804, -9.54, 13.857], [-6.324, -8.083, 13.851], [-1.303, -2.334, 13.882], [-3.803, -0.884, 13.864], [-5.48, -6.65, 15.267], [-2.97, -5.223, 15.293], [-5.486, -3.77, 15.304], [-5.478, -9.526, 15.267], [-2.955, -8.101, 15.277], [-2.972, -2.337, 15.308], [-0.442, -0.897, 15.281], [-3.807, -6.663, 16.048], [-6.327, -5.21, 16.057], [-3.809, -3.784, 16.073], [-3.809, -9.529, 16.046], [-6.316, -8.09, 16.036], [-1.296, -2.327, 16.069], [-3.804, -0.897, 16.049], [-5.482, -6.65, 17.441], [-2.959, -5.234, 17.475], [-5.484, -3.765, 17.496], [-5.48, -9.536, 17.443], [-2.95, -8.095, 17.473], [-2.968, -2.347, 17.498], [-0.439, -0.884, 17.467]]}}], "notes_on_the_results": {"notes": ["at hole barriers under 0.59 eV the Fermi level is inside r²SCAN's own valence band, whose holes may hold the barrier up", "the search could add or remove atoms at the chemical potentials given, as if from a reservoir, and the interface energy includes what that gained; had the two crystals been their only source, with pure elements left over, the same cells would give 3.87 J/m², or less if those elements reacted in turn"]}, "run_times": ["structure search with the learned potential PET-MAD, 3 runs (203 to 224 atoms): 1,347 to 3,443 s each on 16 vCPUs (AMD EPYC).", "r²SCAN relaxation in our DFT code (224 atoms): 855 s on 16 vCPUs (Intel Xeon).", "r²SCAN single point in our DFT code (224 atoms): 686 s on 16 vCPUs (AMD EPYC)."]}